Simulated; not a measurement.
{"formula": "Y3Fe5O12", "space_group": "Ia-3d", "property": "the elastic constants, and the bulk, shear and Young's moduli, in a hybrid", "method": {"name": "small strains in a hybrid, starting from the crystal as relaxed in HSEsol", "program": "dft", "run_in": "HSEsol", "as_run": ["The DFT code strained the relaxed crystal in HSEsol. Its stresses aren't corrected for its coarse k-mesh, since r²SCAN may not hold this insulator's state."], "in_general": "The crystal is strained slightly along each independent direction, in the hybrid that relaxed it and its own magnetic order. Each cell's atoms are relaxed on a coarse k-mesh, and r²SCAN's change of stress on a fine one corrects for that, except in a magnetic or correlated insulator, or where a strain nearly closes r²SCAN's gap. The moduli are Hill's means at 0 K. The DFT code relaxes the crystal and each strained cell's atoms, and gives the stresses. Our own scripts combine them and fit the constants."}, "caution": "Some of these results are doubtful; see the notes after them.", "structure": {"cell": {"a": 12.258}, "sites": [["Y", "24c", 0.125, 0, 0.25], ["Fe", "16a", 0, 0, 0], ["Fe", "24d", 0.375, 0, 0.25], ["O", "96h", 0.027, 0.0569, 0.6506]], "relaxed_in": "HSEsol", "starting_structure": "a measured one from the Crystallography Open Database"}, "values": {"bulk_modulus_in_GPa": 176, "shear_modulus_in_GPa": 81, "Young's_modulus_in_GPa": 212}, "notes_on_the_results": {"notes": ["The DFT code strained the relaxed crystal in HSEsol. Its stresses aren't corrected for its coarse k-mesh, since r²SCAN may not hold this insulator's state.", "Elastic constants in GPa (atoms relaxed under strains of about 1%): C₁₁ = 287, C₁₂ = 120, C₄₄ = 80.2.", "A polycrystal, by Hill's mean: bulk modulus 176 GPa, shear modulus 81.4 GPa, Young's modulus 212 GPa, Poisson's ratio 0.30."]}, "run_times": {"this_calculation": ["HSEsol relaxation in a fixed cell for the elastic constants, 3 runs (80 atoms, 2 k-points, spin-polarised): from 15 min (2 steps) to 35 min (7 steps) on 32 vCPUs, summing to 67 min."]}}